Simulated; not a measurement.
{"formula": "RbLaW2O8", "space_group": "C2/m", "property": "point defect", "of": {"defect": "W on La's site"}, "method": {"name": "r²SCAN supercell at one k-point, searched from several starting structures in PBEsol, relaxed in VASP, given its energies by single points in our DFT code, corrected for its size, and set against HSE06's band edges", "program": "VASP 6.6.1 for the supercells' structures, with our DFT code for their energies, our DFT code for the band edges and the permittivity, and pydefect 0.10.1 for the correction", "known_error": "This sort of defect wasn't checked systematically, but donors' levels deeper than 0.1 eV were 0.4 eV from measured ones on average, and anion vacancies' 0.6 eV; formation energies were 0.5 eV off for Schottky and Frenkel pairs, nearly all in halides, and a like calculation of neutral oxygen vacancies was 0.8 eV off. All those tests but the oxygen vacancies' had VASP's energies for the supercells, and not our DFT code's. The cells weren't relaxed again in our DFT code, which would usually change the energies only slightly. A capture's relaxation and emission peak are more sensitive to that."}, "notes": ["Charges from +3 to −3 were calculated, in a supercell of 96 atoms whose images lie 10.9 Å apart. There, at one mean-value k-point, away from Γ, VASP relaxed 34 defect structures with PBEsol, and then, with r²SCAN, the best at each charge that the defect held. A relaxation stops, often at its first step in the second functional, once it is predicted to gain under 4 meV more in the first or 8 meV in the second, and that gain is counted. One that runs out of steps may have up to 50 meV left. The size correction (after Kumagai and Oba) uses a static permittivity of 12.3 to 14.2 by axis.", "The remaining notes are on the crystal's structure and ground state.", "In a wide-gap oxide of Ti, V, Nb, Ta, Mo or W, the gap in r²SCAN is typically 0 to 15% below the measured edge of absorption, by our tests."], "caution": "Some of these results are doubtful; see the notes after them.", "structure": {"cell": {"a": 10.39, "b": 10.941, "c": 7.682, "beta": 126.03}, "sites": [["Rb", "4i", 0.1853, 0, 0.5322], ["La", "4g", 0, 0.1973, 0], ["W", "4h", 0, 0.3369, 0.5], ["W", "4i", 0.3024, 0, 0.0672], ["O", "4i", 0.0836, 0, 0.9084], ["O", "4i", 0.4859, 0, 0.6547], ["O", "8j", 0.0438, 0.2389, 0.3571], ["O", "8j", 0.1667, 0.3745, 0.0519], ["O", "8j", 0.2154, 0.3743, 0.7307]], "relaxed_in": "r²SCAN", "starting_structure": "a measured one from the Crystallography Open Database"}, "values": {"host_band_gap_eV": 5.2, "stable_charges": [3, 2, 1, 0, -2, -3], "transition_levels": [{"charges": "+3/+2", "above_valence_band_eV": 3.06, "below_conduction_band_eV": 2.14}, {"charges": "+2/+1", "above_valence_band_eV": 3.49, "below_conduction_band_eV": 1.71}, {"charges": "+1/0", "above_valence_band_eV": 3.95, "below_conduction_band_eV": 1.25}, {"charges": "0/-2", "above_valence_band_eV": 4.28, "below_conduction_band_eV": 0.92}, {"charges": "-2/-3", "above_valence_band_eV": 4.93, "below_conduction_band_eV": 0.27}], "formation_energy_with_fermi_level_at_valence_band_top_eV": {"+3": -6.36, "+2": -3.3, "+1": 0.19, "0": 4.13, "-1": 8.74, "-2": 12.69, "-3": 17.62}, "formation_energy_with_fermi_level_in_mid_gap_eV": 1.43, "growth_for_these_energies": {"favours_the_defect": "most", "chemical_potentials_from_elements_at_0_K_eV": {"W": 0.0, "La": -5.49}, "in_equilibrium_with": ["elemental W", "solid Rb₂W₂O₇ from the Materials Project", "solid RbW₃O₉"]}, "opposite_growth": {"chemical_potentials_from_elements_at_0_K_eV": {"W": -6.87, "La": -8.0}, "in_equilibrium_with": ["O₂ gas at 1000 K and 1 bar", "solid La₂WO₆ from the Materials Project", "solid Rb₂WO₄ from the Materials Project"], "adds_to_formation_energy_eV": 4.35}, "unpaired_electrons": {"+3": 0, "+2": 1, "+1": 2, "0": 3, "-2": 3, "-3": 2}, "capture_of_a_carrier": {"charge_before": 2, "captures": "hole", "zero_phonon_line_eV": 3.06, "relaxation_energy_eV": 0.99, "mean_phonon_energy_meV": 75, "huang_rhys_factor": 13.2, "classical_barrier_to_nonradiative_capture_eV": 1.08, "emission_peak_if_radiative_eV": 2.07, "emission_width_at_300_K_eV": 0.68}}, "ground_state": {"method": "r²SCAN", "program": "our DFT code", "energy_above_hull_meV_per_atom": 0, "magnetic_order": "none"}, "notes_on_the_results": {"notes": ["Aligned by the mean electrostatic potential, HSE06's valence-band top lies 0.72 eV below r²SCAN's, and its conduction-band bottom 0.46 eV above r²SCAN's, whose gap is 4.01 eV with the supercell's settings. These values leave out spin–orbit coupling, which narrows the ground state's gap by 0.08 eV. Unless it is said below, a deep level stays put while those edges move, so its depth changes by that edge's shift.", "The formation energies and levels are from single points in our DFT code with r²SCAN, at the same k-point, on the structures that VASP relaxed: the perfect cell's and the defect's at charges of +3, +2, +1, 0, −1, −2 and −3. The elements' energies are our DFT code's too, as the chemical potentials are. The structures, the spins, the orbitals that decide which states count and the relaxation that follows a capture are VASP's. So are r²SCAN's own gap and band edges above, and the energy by which the perfect crystal traps a carrier, which therefore compares only roughly with the energies here.", "The level (0/−2) takes more than one electron at once (negative U), and there the charge −1 lies 0.33 eV higher.", "At a charge of +3, it has 6 O at 1.81 to 2.03 Å, where La had 8 O at 2.47 to 2.57 Å (of which 2 O are now 3.34 Å away), and lies 0.7 Å off the site, and 2 O atoms have moved 1.4 to 1.5 Å towards the defect's site. At a charge of +2, with one unpaired electron and 70% of the atoms' spin on one W, it has 6 O at 1.82 to 2.13 Å, where La had 8 O at 2.47 to 2.57 Å (of which 2 O are now 3.34 to 3.37 Å away), and lies 0.7 Å off the site, and 2 O atoms have moved 1.4 to 1.5 Å towards the defect's site. At a charge of +1, with two unpaired electrons and 71% of the atoms' spin on one W, it has 6 O at 1.92 to 2.21 Å, where La had 8 O at 2.47 to 2.57 Å (of which 2 O are now 3.25 to 3.50 Å away), and lies 0.8 Å off the site, and 2 O atoms have moved 1.1 to 1.2 Å towards the defect's site. At a charge of 0, with three unpaired electrons and 67% of the atoms' spin on one W, it has 6 O at 1.97 to 2.20 Å, where La had 8 O at 2.47 to 2.57 Å (of which 2 O are now 3.21 to 3.40 Å away), and lies 0.7 Å off the site, and one O atom has moved 0.7 Å towards the defect's site. At a charge of −2, with three unpaired electrons and 60% of the atoms' spin on one W, it has 4 O at 1.94 to 2.05 Å, where La had 8 O at 2.47 to 2.57 Å (of which 4 O are now 3.41 to 3.68 Å away), and lies 1.2 Å off the site.", "At a charge of +2 the defect can capture a hole from the valence-band top, which frees 3.06 eV. The atoms then move, by 2.8 amu^½ Å in mass-weighted distance, and give 0.99 eV to phonons, so the emission peaks at 2.07 eV. Of that relaxation, 0.41 eV is the correction for the cell's size, mostly for the ions' polarisation beyond it. The motion and its forces are only those within the cell. By the forces that set off that motion, the phonons' mean energy is 75 meV, and so the Huang–Rhys factor is 13. That makes the band 0.64 eV wide at half its height in the cold, and 0.68 eV at 300 K. The two states' parabolas cross 1.1 eV up, which is the classical barrier to capture without light. Any error in HSE06's gap passes into these energies. Stiff modes rule the phonons' mean energy, so the Huang–Rhys factor is a lower bound. This isn't the light of a transition within W's own d or f shells, which wasn't calculated. The hole is taken from its band's edge, though by this method it first traps itself in this crystal, by 0.74 eV, which would lower the zero-phonon line by as much. In our tests in GaN, this method's emission peaks were 0.15 to 0.9 eV too low.", "Where W has a partly filled d or f shell, its levels are less sure, since r²SCAN misplaces such a shell. That near the conduction-band bottom, and at so high a charge, (−2/−3) may not lie in the gap at all, given the error of the correction for the cell's size.", "O₂ is taken as no richer than at 1000 K and 1 bar, and all else is at 0 K. With the Fermi level less than 2.12 eV above the valence-band top its energy is below zero, so it would form until it had pushed the Fermi level back.", "The level (−2/−3) lies inside r²SCAN's own conduction band, and would leave the gap if it moved with that edge to HSE06's. By this method, the last electron at a charge of −3 is bound hardly more deeply, if at all, than one that traps itself in the perfect crystal, which gains 0.73 eV with its self-interaction avoided. So it may belong or pass to the host, and that charge may not be stable. Its structure at a charge of −3 isn't described here, and may differ by bonds that are broken or made. Each charge's spin was chosen at a k-point that splits degenerate levels, and in PBEsol unless another came close there, so a higher one may be the true one. Only the nearest neighbours are listed, so longer bonds may be left out. In such a compound of W, HSE06's gap may be too wide as well as too narrow, and the levels' depths err with it. The edges' error also passes into the formation energies of charged states, and of those with a shallow or localised carrier.", "Another form of this crystal is 2 meV per atom lower, so this one may be unstable to a distortion that this supercell can't hold."]}, "run_times": {"this_property": ["Our DFT code, r²SCAN single point (24 atoms, 3×3×3 k-mesh): 12 s on 4 vCPUs (Intel Xeon 6975P-C).", "Our DFT code, HSE06 single point with band energies (24 atoms, 16 k-points, bands at 4 k-points): 57 s on 16 vCPUs (AMD EPYC).", "Our DFT code, r²SCAN single point with band energies (24 atoms, 60 k-points, bands at 4 k-points): 9 s on 16 vCPUs (Intel Xeon).", "Our DFT code, r²SCAN DFPT Γ-point phonons, permittivity and Born charges with their ground state (24 atoms, 3×3×3 k-mesh, further k-points of its own for the field's response): 6 s on one H100 GPU.", "pydefect, finite-size charge corrections, 39 runs: 2 to 4 s each on 4 vCPUs, summing to 97 s.", "Our DFT code, r²SCAN single point, 8 runs (96 atoms, 1 k-point): from 69 s to 3.3 min (spin-polarised) on 4 vCPUs (Intel Xeon), summing to 20 min.", "Its runs, timed or not, include those on the perfect crystal, and any on an element, but not those behind its hull of competing phases."]}}